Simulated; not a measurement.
{"step": "SiCl3OC(CH3)(CHC(CH3)(O))* → SiCl2OC(CH3)(CHC(CH3)(O))* + Cl*", "face": "CsCl-type RuSi(110)", "about": "Part of a network of reactions for the thermal atomic layer deposition of RuSi on itself. The slab was cut from the crystal at rev-vdW-DF2's lattice (a = 2.931 Å), and is 6.3 Å thick, with its lowest 50% of atoms held and Ru and Si outermost. In rev-vdW-DF2 it had the lowest surface energy of 8 endings of 5 low-index faces that aren't polar, each in its smallest cell, at chemical potentials midway between those of the film's equilibria with its two neighbouring solids. In rev-vdW-DF2's tests of this slab with Cl, CO and an adatom, a finer k-mesh than the energies' moved an energy of adsorption by up to 0.03 eV (1.5%), a wider cell (where the site was the same) by 0.02 eV (1.1%), and more held layers by 0.04 eV (2.2%), where the percentages are of those energies' mean size. The film is taken to be this form of the crystal, though it may grow in another, or be amorphous.", "method": "Plane-wave PAW DFT in our DFT code. rev-vdW-DF2 made the structures and vibrations, from starts that learned potentials proposed, and r²SCAN+rVV10, optB88-vdW and RPBE are single points on those structures. optB88-vdW is close kin to rev-vdW-DF2, so their agreement shows little, and RPBE has no dispersion, so it binds large fragments too weakly. A star marks what is adsorbed. Each fragment is alone in its cell on a clean face, where a film that grows is crowded and rough. Energies are electronic, with no zero-point energy unless they say so. The slab is Ru56Si56, with its lowest 56 atoms held, in a cell of 1.70 nm² by 25 Å, with a dipole correction. Its k-mesh is 2×2 shifted for structures and 3×3 for energies, which are extrapolated from a Gaussian smearing of 0.2 eV. Each energy had a search for lower electronic states. rev-vdW-DF2's also tested for a magnet, and the other methods have spin only where it found one. Wavenumbers are with the slab held still, so by the reduced mass the stretch of a bond to one of its atoms is too low, by up to about half where that atom is much the lighter. Reactants and products are each at their lowest found, and apart, from runs that aren't among those timed here. For a metal complex that any cycle doses, a whole silane, H2, O2, O3 and N2O, that is only among the forms in which it lands from the gas. Free molecules and solids were relaxed in rev-vdW-DF2 too, in cells and meshes of their own, and each method has one cutoff for them and the slab. Atoms count as bonded within 1.22 times the sum of their covalent radii plus 0.1 Å, and hollows of different stacking aren't told apart.", "search": "The learned potential PET-MAD began 18 scans and 40 guesses with the bonds half made, and refined the lowest, which it also tried at 24 other places. Another learned potential climbed from 32 copies of the lowest tops. DFT tried 2 of the lowest paths, and a lower one may exist. Moves between sites and conformers are taken to be faster than the step. One calculator jumped between all these structures, which is the likely cause of any warning on its trajectory's energy.", "known_errors": ["Against 15 barriers of small molecules on Ru, Rh, Ir and NiAl, derived from measurements (three are those of functionals that match molecular beams, one of them RPBE), the mean absolute error was 0.41 eV (46% of the mean size) in rev-vdW-DF2, 0.50 (55%) in r²SCAN+rVV10, 0.35 (39%) in optB88-vdW and 0.16 (18%) in RPBE. On average rev-vdW-DF2 put the 7 from the gas 0.56 eV (77%) too low, the 5 splittings on the surface 0.29 eV (31%) too low and the 3 recombinations 0.28 eV (22%) too high. In rev-vdW-DF2, 29 differences between them of over 0.2 eV (0.87 on average) were 58% off, and 86% had the right sign. So rev-vdW-DF2 missed our pass mark (0.2 eV and 25%, with differences under 50% off and 85% right in sign). RPBE met it. Trends between faces are barely tested. No measured case had a halogen, a precursor or a large ligand, or was on Mo or a silicide.", "A random 162 steps were searched again on PET-MAD alone, about three times as hard and from another seed. In rev-vdW-DF2 its top was over 0.1 eV lower (about 14% of a typical barrier) in 24, and that much higher in 11. Only 10 of the lower ones were converged saddles that lead to the products, and those were at most 0.5 eV lower.", "As a test of the program alone, VASP made r²SCAN+rVV10 single points on the same structures for 1099 steps of smaller fragments without spin. Its barriers differed from our DFT code's by a mean 0.004 eV (0.6% of their mean size), and by at most 0.03."], "outcome": "The top is a saddle that was converged on DFT's forces, with a negative curvature along its mode. DFT relaxations from its two sides gave the structures before and after it. Those could stop at 0.05 eV/Å, so either may be a shelf and no true minimum.", "top_above_the_reactants_eV": {"rev-vdW-DF2": 0.65, "r²SCAN+rVV10": 0.72, "optB88-vdW": 0.79, "RPBE": 1.16, "range": "0.51 eV, 61% of their mean size (0.14 eV without RPBE)"}, "top_above_the_free_molecule_eV": {"rev-vdW-DF2": -0.54, "r²SCAN+rVV10": -0.51, "optB88-vdW": -0.54, "RPBE": 1.93, "range": "2.47 eV, 281% of their mean size (0.03 eV without RPBE)", "signs": "differ, but only by RPBE's"}, "reaction_energy_eV": {"rev-vdW-DF2": -0.93, "r²SCAN+rVV10": -1.0, "optB88-vdW": -0.73, "RPBE": -0.68, "range": "0.32 eV, 38% of their mean size (0.27 eV without RPBE)", "signs": "agree"}, "rates": {"about": "By transition-state theory, at kT/h over the highest in free energy of the top and the two sides, with no tunnelling, diffusion or count of equivalent paths. Where two fragments meet, a constant is per site, and is to be multiplied by both coverages. The adsorbate's atoms vibrate harmonically on a rigid slab, with imaginary modes and those under 50 cm⁻¹ raised to that, which understates the entropy of what is loosely bound.", "°C": [200, 300, 400], "forward": {"rev-vdW-DF2_zero_point_change_to_the_top_eV": -0.03, "rev-vdW-DF2_prefactor_over_the_top_at_300_°C_per_s": "1.1e+12", "log10_rate_constant_per_s": {"rev-vdW-DF2": [5.4, 6.6, 7.4], "r²SCAN+rVV10": [4.6, 6.0, 6.9], "optB88-vdW": [3.9, 5.3, 6.3], "RPBE": [-0.1, 2.1, 3.6], "range": [5.5, 4.5, 3.8], "range_without_RPBE": [1.5, 1.3, 1.1]}}, "backward": {"rev-vdW-DF2_zero_point_change_to_the_top_eV": 0.0, "rev-vdW-DF2_prefactor_over_the_top_at_300_°C_per_s": "1.2e+11", "log10_rate_constant_per_s": {"rev-vdW-DF2": [-5.8, -2.9, -0.8], "r²SCAN+rVV10": [-7.3, -4.1, -1.8], "optB88-vdW": [-5.2, -2.3, -0.4], "RPBE": [-8.6, -5.2, -2.8], "range": [3.4, 2.9, 2.4], "range_without_RPBE": [2.1, 1.8, 1.4]}}, "from_the_gas": {"about": "Of an ideal gas that is trapped at every collision, and then either leaves or takes this step, on 15 sites a nm².", "collisions_per_site_and_s_at_10_Pa": [5300.0, 4800.0, 4400.0], "log10_chance_per_collision": {"rev-vdW-DF2": [-2.1, -3.0, -3.6], "r²SCAN+rVV10": [-2.4, -3.3, -3.8], "optB88-vdW": [-2.1, -3.1, -3.7], "RPBE": [-28.4, -24.8, -22.1], "range": [26.3, 21.8, 18.5], "range_without_RPBE": [0.3, 0.3, 0.2]}}}, "in_rev-vdW-DF2": {"apart": {"SiCl3OC(CH3)(CHC(CH3)(O))*": "O to 1 Si; C to 1 Ru (×2)", "SiCl2OC(CH3)(CHC(CH3)(O))*": "O to 1 Ru; C to 1 Ru (×2); Si to 1 Ru; Cl to 1 Ru", "Cl*": "Cl to 2 Ru"}, "along_the_path": {"before": {"eV_against_the_top_on_the_structures_mesh": -0.66, "parting_Si15–Cl16_Å": 2.04, "bonded": "O to 1 Si; C to 1 Ru (×2)"}, "top": {"eV_against_the_top_on_the_structures_mesh": 0.0, "parting_Si15–Cl16_Å": 2.22, "bonded": "O to 1 Si; C to 1 Ru (×2); Si to 1 Ru; Cl to 1 Ru (×2)"}, "after": {"eV_against_the_top_on_the_structures_mesh": -1.6, "parting_Si15–Cl16_Å": 4.58, "bonded": "C to 1 Ru (×3); O to 1 Si; Si to 1 Ru and 1 Si; Cl to 1 Ru and 1 Si; Cl to 1 Ru"}}, "at_the_top": {"bonds_to_the_slab_Å": {"O6–Si(s)": [1.75], "C7–Ru(s)": [2.32], "C9–Ru(s)": [2.24], "Si15–Ru(s)": [2.67], "Cl16–Ru(s)": [2.57], "Cl17–Ru(s)": [2.52]}, "own_bonds_Å": {"C1–C5": 1.5, "C5–O6": 1.36, "C5–C7": 1.4, "C7–C9": 1.51, "C9–C10": 1.53, "C9–O14": 1.43, "O14–Si15": 1.63, "Si15–Cl16": 2.22, "Si15–Cl17": 2.19, "Si15–Cl18": 2.12}, "bader_charge_e": -1.18, "bader_charges_e": {"C1": 0.03, "C5": 0.51, "O6": -1.31, "C7": -0.1, "C9": 0.34, "C10": 0.04, "O14": -1.37, "Si15": 2.48, "Cl16": -0.62, "Cl17": -0.65, "Cl18": -0.71}, "work_function_eV": {"clean": 5.13, "with_it": 5.03}, "d_band_centre_of_the_bonded_atoms_when_clean_eV": -1.32, "largest_move_of_a_slab_atom_Å": 0.32, "wavenumbers_cm-1": "50i 52 70 87 90 103 112 150 160 172 197 221 227 234 238 248 271 289 301 324 366 388 427 442 470 483 577 606 700 801 865 887 979 993 998 1021 1045 1124 1165 1285 1348 1355 1408 1415 1423 1430 1466 2915 2927 2986 3010 3036 3041 3065", "structure_Å": "C1 0.00 0.00 3.11; H2 -0.01 -1.03 2.72; H3 0.45 -0.04 4.12; H4 -1.03 0.37 3.19; C5 0.85 0.91 2.27; O6 2.08 0.41 1.96; C7 0.60 2.28 2.16; H8 -0.31 2.62 2.66; C9 1.71 3.31 2.08; C10 2.91 3.06 3.00; H11 2.55 2.97 4.04; H12 3.59 3.92 2.94; H13 3.46 2.15 2.74; O14 1.16 4.53 2.59; Si15 -0.06 5.60 2.54; Cl16 -0.13 7.80 2.33; Cl17 -2.12 4.86 2.41; Cl18 -0.15 5.80 4.65; Si(s) 2.47 0.75 0.29; Ru(s) -0.08 1.73 0.01; Ru(s) 2.35 3.28 -0.07; Ru(s) 0.04 6.59 0.07; Ru(s) -2.50 5.11 -0.07"}}, "notes": ["SiCl3OC(CH3)(CHC(CH3)(O))* is taken as it lands from the gas, with no full bond from its Si to the slab. A form with one may be much lower, and may be the one in which it lands on another face.", "Whatever has over nine atoms other than H is in a wider cell than the rest. Each energy is taken against its own cell's clean slab.", "In RPBE the reactant lies above the free molecule at this structure, so that method's rates here mean little."], "run_times": ["a search for a fragment's poses with the learned potential PET-MAD (130 atoms): 980 s on 16 vCPUs (AMD EPYC).", "a search for a step's saddles with the learned potential PET-MAD (130 atoms): 2,931 s on 16 vCPUs (AMD EPYC).", "rev-vdW-DF2 search for a saddle and its ends in our DFT code, with the learned potential PET-MAD choosing the steps (130 atoms): 1,456 s on 16 vCPUs (AMD EPYC).", "rev-vdW-DF2 relaxation of a slab in our DFT code (112 atoms): 51 s on 16 vCPUs (AMD EPYC).", "rev-vdW-DF2 single point on a slab in our DFT code, with a search for lower electronic states, 3 runs (112 to 130 atoms): 32 to 483 s each on 16 vCPUs (AMD EPYC).", "r²SCAN+rVV10 single point on a slab in our DFT code, with a search for lower electronic states, 2 runs (112 to 130 atoms): 232 to 379 s each on 16 vCPUs (AMD EPYC).", "optB88-vdW single point on a slab in our DFT code, with a search for lower electronic states, 2 runs (112 to 130 atoms): 64 to 126 s each on 16 vCPUs (AMD EPYC).", "RPBE single point on a slab in our DFT code, with a search for lower electronic states, 2 runs (112 to 130 atoms): 51 to 94 s each on 16 vCPUs (AMD EPYC, Intel Xeon).", "searches for saddles and their ends with a learned potential, and not DFT (130 atoms): 27 s on one shared H100.", "rev-vdW-DF2 force constants of an adsorbate by finite differences in our DFT code, 3 runs (130 atoms): 889 to 3,326 s each on 16 vCPUs (AMD EPYC, Intel Xeon)."]}